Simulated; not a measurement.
{"formula": "V4Mo3Ru", "space_group": "Pmmm", "property": "relaxed structure and formation energy", "method": {"name": "r²SCAN", "program": "dft", "known_error": "On alloys and other crystals with few anions or none in our tests, it missed measured formation enthalpies by 0.05 eV per atom and volumes by 1.5% on average. Its competing phases and elements may have used one too. Put on one zero, their energies agreed within 0.13 meV per atom in nine of ten, but about one magnetic run in fifty ended in another state."}, "notes": ["A learned potential took the relaxation's first steps, and DFT finished it. No distortion of lower symmetry was looked for, except any that an order of spins or orbitals brings, so the crystal may be unstable against one.", "The hull is built from a list of measured and predicted phases of these elements, in the same method. Most of those were relaxed by a learned potential and then loosely by DFT, which in a few left the potential's cell as it was.", "In our tests the cohesive energies of 22 transition metals missed by 0.4 eV per atom on average, and a compound carries its elements' errors in proportion.", "The states at the Fermi level are averaged over about 0.1 eV.", "A label such as V1 counts that element's sites, in the structure's order.", "The formation energy is relative to bcc V, bcc Mo and hcp Ru."], "structure": {"cell": {"a": 3.037, "b": 4.297, "c": 8.611}, "sites": [["V", "1a", 0, 0, 0], ["V", "1c", 0, 0, 0.5], ["V", "2r", 0, 0.5, 0.2525], ["Mo", "1f", 0.5, 0.5, 0], ["Mo", "2s", 0.5, 0, 0.2539], ["Ru", "1h", 0.5, 0.5, 0.5]], "relaxed_in": "r²SCAN", "before_relaxation": {"source": "a calculated one from the Alexandria database", "space_group": "Pmmm", "cell": {"a": 3.047, "b": 4.33, "c": 8.666}, "sites": [["V", "1a", 0, 0, 0], ["V", "1c", 0, 0, 0.5], ["V", "2r", 0, 0.5, 0.2518], ["Mo", "1f", 0.5, 0.5, 0], ["Mo", "2s", 0.5, 0, 0.2537], ["Ru", "1h", 0.5, 0.5, 0.5]]}}, "values": {"formation_energy_eV_per_atom": -0.233, "energy_above_hull_meV_per_atom": 3, "cohesive_energy_eV_per_atom": 5.47, "band_gap_eV": 0.0, "states_at_fermi_level_per_eV_per_atom": 0.5, "unenhanced_sommerfeld_coefficient_mJ_per_K2_per_mol_of_atoms": 1.18, "density_g_per_cm3": 8.76, "volume_Å3_per_atom": 14.04, "magnetic_order": "none", "dimensions_of_bonding": 3, "is_polar": false, "nearest_neighbours_Å": {"V–Mo": 2.61, "V–Ru": 2.62}, "neighbours": {"V1": "8 Mo (4 at 2.63 and 4 at 2.66 Å) and 6 V (2 at 3.04 and 4 at 3.06 Å)", "V2": "4 Mo at 2.61 Å, 4 Ru at 2.63 Å and 6 V (4 at 3.03 and 2 at 3.04 Å)", "V3": "2 Ru at 2.62 Å, 6 Mo (4 at 2.63 and 2 at 2.65 Å) and 6 V (2 at 3.03, 2 at 3.04 and 2 at 3.06 Å)", "Mo1": "8 V (4 at 2.63 and 4 at 2.65 Å) and 6 Mo (2 at 3.04 and 4 at 3.07 Å)", "Mo2": "8 V (2 at 2.61, 4 at 2.63 and 2 at 2.66 Å), 2 Ru at 3.02 Å and 4 Mo (2 at 3.04 and 2 at 3.07 Å)", "Ru": "8 V (4 at 2.62 and 4 at 2.63 Å), 4 Mo at 3.02 Å and 2 Ru at 3.04 Å"}, "lowest_mixture_of_other_formulas": [{"formula": "V3MoRu", "space_group": "C2/m", "share_of_atoms": 0.625, "formation_energy_eV_per_atom": -0.299, "structure_is_by_analogy": true}, {"formula": "VMo2", "space_group": "I4/mmm", "share_of_atoms": 0.375, "formation_energy_eV_per_atom": -0.131, "structure_is_from": "Alexandria"}], "energy_above_that_mixture_meV_per_atom": 3}, "notes_on_the_results": {"notes": ["Another structure of this formula, one built by analogy with a form of V₄Mo₃Os, in space group P4/mmm, lies 5 meV per atom below the crystal, which counts as a tie, and has nearly the same volume.", "The relaxed crystal is itself among the listed phases, one from Alexandria.", "No lower state came from starting with parallel or opposed spins."]}, "run_times": {"relaxation_and_ground_state": ["The learned potential PET-OMat, first guess at the structure, which DFT may not use (8 atoms): 12 s on 4 vCPUs (Intel Xeon).", "r²SCAN single point, 7 runs (8 atoms): from 6 s (80 k-points, spin-polarised) to 19 s (288 k-points, spin-polarised, light settings) on 4 vCPUs, summing to 80 s.", "r²SCAN single point, 4 runs (spin-polarised, light settings): from 7 s (8 atoms, 288 k-points) to 14 s (16 atoms, 144 k-points) on 16 vCPUs (AMD EPYC), summing to 43 s.", "r²SCAN relaxation (8 atoms, 324 k-points, 6 steps): 13 s on 4 vCPUs (AMD EPYC 9R45).", "r²SCAN relaxation (8 atoms, 800 k-points, 4 steps): 3 s on one H100 GPU.", "r²SCAN single point with band energies (8 atoms, 420 k-points, bands at 345 k-points): 22 s on 4 vCPUs (Intel Xeon 6975P-C).", "Together these used 20 vCPU-minutes and 3 s of an H100."]}}